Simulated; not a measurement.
{"formula": "Sc5ZrN6", "space_group": "C2/m", "property": "electric field gradients and quadrupole couplings", "method": {"name": "r²SCAN", "program": "dft", "known_error": "In our tests on 74 crystals, 83 quadrupole couplings of various elements lay typically 10% from the measured ones, and within 25% four times in five, though small ones can be far off."}, "notes": ["The gradients are for atoms at rest. Vzz is the tensor's principal value of largest size. A coupling is the size of eQVzz/h, for the isotope's tabulated quadrupole moment Q (Stone, IAEA, INDC(NDS)-0833, 2021). A site's number counts its element's sites in the structure's order."], "caution": "Some of these results are doubtful; see the notes after them.", "values": {"sites": {"Sc1": {"Vzz_1e21_V_per_m2": 0.42, "asymmetry": 0.23, "Vzz_axis": "towards a neighbouring N", "isotope": "45Sc", "quadrupole_coupling_size_MHz": 2.24, "highest_NQR_line_MHz": 0.478}, "Sc2": {"Vzz_1e21_V_per_m2": -0.2, "asymmetry": 0.02, "Vzz_axis": "towards a neighbouring N", "isotope": "45Sc", "quadrupole_coupling_size_MHz": 1.09, "highest_NQR_line_MHz": 0.233}, "Sc3": {"Vzz_1e21_V_per_m2": 0.05, "asymmetry": 0.92, "Vzz_axis": "at 15° to its shortest bond (to N)", "isotope": "45Sc", "quadrupole_coupling_size_MHz": 0.281, "highest_NQR_line_MHz": 0.055}, "Zr": {"Vzz_1e21_V_per_m2": -0.21, "asymmetry": 0.12, "isotope": "91Zr", "quadrupole_coupling_size_MHz": 0.901, "highest_NQR_line_MHz": 0.27}, "N1": {"Vzz_1e21_V_per_m2": -0.32, "asymmetry": 0.4, "isotope": "14N", "quadrupole_coupling_size_MHz": 0.159, "highest_NQR_line_MHz": 0.135}, "N2": {"Vzz_1e21_V_per_m2": -0.34, "asymmetry": 0.16, "isotope": "14N", "quadrupole_coupling_size_MHz": 0.167, "highest_NQR_line_MHz": 0.132}}}, "structure": {"cell": {"a": 5.524, "b": 9.567, "c": 5.524, "beta": 109.47}, "sites": [["Sc", "2a", 0, 0, 0], ["Sc", "4g", 0, 0.3322, 0], ["Sc", "4h", 0, 0.1664, 0.5], ["Zr", "2d", 0, 0.5, 0.5], ["N", "4i", 0.2515, 0, 0.7485], ["N", "8j", 0.2487, 0.3343, 0.7491]], "relaxed_in": "r²SCAN", "starting_structure": "a calculated one from the Alexandria database"}, "ground_state": {"method": "r²SCAN", "program": "dft", "energy_above_hull_meV_per_atom": 0, "magnetic_order": "none"}, "notes_on_the_results": {"notes": ["At Zr, N1 and N2, a coarser mesh of k-points may change the gradient by up to a quarter, or by 0.04 × 10²¹ V/m² where it is small.", "Where the asymmetry is near 1, Vzz's sign and axis say little."]}, "run_times": {"this_property": ["r²SCAN single point with electric field gradients, 2 runs (12 atoms): 9 s (9×9×9 k-mesh) and 10 s (1,584 k-points) on 16 vCPUs (AMD EPYC)."]}}